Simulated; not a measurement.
{"formula": "MnGeF4", "space_group": "C2/c", "property": "effective masses", "method": {"name": "r²SCAN+U without spin–orbit coupling or phonons, as the bare bands' conductivity masses, averaged over each edge's carriers at 300 K", "program": "The DFT code and BoltzTraP2 26.3.1"}, "notes": ["A carrier's mass is the harmonic mean over directions.", "The distance to the next band is the least at one k-point, among the states within 0.1 eV of the edge.", "The moments are held in their order, which a real crystal may have lost at 300 K. Another order, even of nearly the same energy, can halve or double a heavy mass.", "Values are capped at 50 mₑ. A heavier mass is only rough, and the interpolation's noise can make it far too light.", "These masses can depend strongly on the U, and with the same U two codes differed by a quarter in one of our tests. Real carriers in such a crystal may hop as small polarons, which are left out.", "The remaining notes are on the crystal's structure and ground state.", "In our tests on five chlorides and bromides, the gap in r²SCAN with a U was up to 1.5 eV too narrow. We have tested no fluoride, whose gap may be several eV too narrow.", "r²SCAN+U can choose the wrong magnetic order, or give one to a crystal that really has none."], "caution": "Some of these results are doubtful; see the notes after them.", "values": {"electron_mass_mₑ": 1.6, "electron_masses_by_direction_mₑ": {"at 19° from a": 0.82, "at 19° from the normal to the ab plane": 1.6, "along b": "over 50"}, "electron_density_of_states_mass_mₑ": 3.9, "effective_density_of_conduction_states_at_300_K_per_cm3": 1.9e+20, "distance_to_the_next_conduction_band_of_its_spin_eV": 0.0, "hole_mass_mₑ": 5.3, "hole_masses_by_direction_mₑ": {"at 10° from c": 1.9, "at 10° from the normal to the bc plane": 25, "along b": "over 50"}, "hole_density_of_states_mass_mₑ": 7.2, "effective_density_of_valence_states_at_300_K_per_cm3": 4.9e+20, "distance_to_the_next_valence_band_of_its_spin_eV": 0.19}, "structure": {"cell": {"a": 7.267, "b": 11.093, "c": 5.315, "beta": 130.01}, "sites": [["Mn", "4e", 0, 0.0844, 0.25], ["Ge", "4e", 0, 0.6517, 0.25], ["F", "8f", 0.1376, 0.2183, 0.1112], ["F", "8f", 0.2285, 0.0334, 0.7425]], "relaxed_in": "r²SCAN+U (U = 1.7 eV on Mn)", "starting_structure": "a calculated one from the Alexandria database"}, "ground_state": {"method": "r²SCAN+U", "program": "dft", "energy_above_hull_meV_per_atom": 160, "magnetic_order": "antiferromagnetic"}, "notes_on_the_results": {"notes": ["Electrons: 0.82 mₑ at 19° from a, 1.58 at 19° from the normal to the ab plane and 54 along b, with a harmonic mean of 1.60. Their density-of-states mass, with all bands and valleys, is 3.87 mₑ. At the edge's own wavevector, the next band of its spin lies 0.03 eV higher. Among the states within 0.1 eV of the edge, that vertical distance falls to zero.", "Holes: 1.92 mₑ at 10° from c, 25.0 at 10° from the normal to the bc plane and 300 along b, with a harmonic mean of 5.32. Their density-of-states mass, with all bands and valleys, is 7.23 mₑ. At the edge's own wavevector, the next band of its spin lies 0.37 eV lower. Among the states within 0.1 eV of the edge, that vertical distance falls to about 0.19 eV.", "The magnetic cell is twice as large as the crystal's primitive cell. That folds the bands, so the next band can be the same one, brought from another wavevector."], "on_the_method": {"known_error": "We have no test on magnets or on bands as narrow as its holes', whose masses depend strongly on the functional and the U, and whose real carriers often hop as small polarons."}}, "run_times": {"this_property": ["r²SCAN+U single point with band energies, 7 runs (24 atoms, 112 k-points, spin-polarised): from 15 s (bands at 1 k-point) to 60 s (bands at 320 k-points) on 16 vCPUs (AMD EPYC), summing to 4.5 min.", "BoltzTraP2, band interpolation and Boltzmann transport (24 atoms, 12 bands, 583 irreducible k-points): 31 s on 4 vCPUs (AMD EPYC).", "Together these used 73 vCPU-minutes."]}}